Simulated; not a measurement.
{"formula": "FePd6Cu", "space_group": "P4/mmm", "property": "orbital make-up of the electronic states", "method": {"name": "r²SCAN, with Löwdin's projections of the states", "program": "our DFT code", "known_error": "In our tests on 61 crystals, our DFT code and VASP agreed within 0.05 eV on a centre and 1 point on a share nine times in ten, but another choice of orbitals often changes a share by 10 to 60% of itself, and typically moves a centre by 0.1 eV, or by 0.3 for an early metal's d and 0.7 for a metal's p."}, "notes": ["Our DFT code projects the states on free atoms' orbitals, made orthogonal by Löwdin's method, and our own script averages over energy, so counts and shares are approximate.", "A shell's centre is the mean energy of the middle 80% of its filled states, over all its element's atoms, and its marks are the means around their 10% and 90% points. Its count includes its share of the bonds, so a formally empty shell has one too.", "Energies are from the Fermi level, and states are counted down to −12 eV. A shell may have gaps between its marks, so its centre is a mean and needn't be a level. Weight in a distant band can pull a mark far out, and the centre too.", "Densities of states are of both spins, and are converged to about 5%, except beside narrow peaks and in dips. Those at the Fermi level are averaged over about 0.1 eV, so beside a steep edge they take in its tail.", "The rest of the states lies in shells that aren't named, such as most elements' outer s, or in no orbital, as between the atoms. Most metals' empty p shells aren't projected on, so their neighbours' counts and shares take in part of that weight.", "The remaining notes are on the crystal's structure and ground state.", "r²SCAN puts the magnetic metals Cr, Fe and Co too low in energy beside many of their compounds, so one that has been made can seem unstable, most of all where that element is among its competing phases.", "r²SCAN can give a metal moments that are too large, or that the real one lacks, and can choose the wrong order."], "structure": {"cell": {"a": 3.857, "c": 7.673}, "sites": [["Fe", "1a", 0, 0, 0], ["Pd", "1c", 0.5, 0.5, 0], ["Pd", "1d", 0.5, 0.5, 0.5], ["Pd", "4i", 0, 0.5, 0.2479], ["Cu", "1b", 0, 0, 0.5]], "relaxed_in": "r²SCAN", "starting_structure": "a calculated one from the Alexandria database"}, "values": {"filled_shells": {"Fe 3d": {"electrons_per_atom": 6.3, "centre_eV": -3.97, "lower_mark_eV": -5.5, "upper_mark_eV": -1.2}, "Pd 4d": {"electrons_per_atom": 9.3, "centre_eV": -2.81, "lower_mark_eV": -4.9, "upper_mark_eV": -0.8}, "Cu 3d": {"electrons_per_atom": 9.8, "centre_eV": -2.1, "lower_mark_eV": -3.7, "upper_mark_eV": -0.9}}, "states_at_the_fermi_level_per_eV_per_atom": 0.85, "mean_states_per_eV_per_atom_in_ranges_from_the_fermi_level": {"−1.5 to 0 eV": 1.52, "−0.3 to 0 eV": 1.01, "0 to 0.3 eV": 0.68, "0 to 1.5 eV": 0.62}, "shares_at_the_fermi_level_percent": {"Pd 4d": 73, "Fe 3d": 9, "Cu 3d": 4, "the rest": 14}, "states_at_the_fermi_level_per_eV_per_atom_of_its_element": {"Fe 3d": 0.62, "Pd 4d": 0.83, "Cu 3d": 0.26}}, "ground_state": {"method": "r²SCAN", "program": "our DFT code", "energy_above_hull_meV_per_atom": 25, "magnetic_order": "ferromagnetic"}, "notes_on_the_results": {"notes": ["Within 1.5 eV of the Fermi level the density of states, per eV and atom and averaged over about 0.1 eV, is highest (2.21) at −1.05 eV. Within 1.5 eV of the Fermi level it is lowest (0.30) at the upper end of that range."]}, "run_times": {"this_property": ["Our DFT code, r²SCAN single point with density of states (8 atoms, 405 k-points, 2,601-point k-mesh for the density of states, spin-polarised): 31 s on 16 vCPUs (AMD EPYC)."]}}